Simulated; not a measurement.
{"formula": "FeGaAl", "space_group": "Pmmm", "property": "surface energy and work function", "of": {"face": "(0 1 1)", "termination": "half a plane of Fe, with GaAl at 1.49 Å beneath it as cut"}, "method": {"name": "r²SCAN on a slab", "program": "dft", "known_error": "In our r²SCAN tests on four faces of Fe and Ni, work functions were 0.25 to 1.0 eV too low, and Fe's mean surface energy matched measurement; other magnets' are untested."}, "notes": ["The slab was started in the crystal's magnetic order, and no other was tried at the face.", "The surface stress is rough: in our test on one face of a metal, it went from 0.8 to 1.9 N/m with the mesh and the thickness.", "The moments are sizes, for each element's outermost atoms, however deep those lie. Each is within a sphere whose radius is about 0.4 of its atom's shortest bond, so a change in that bond at the face changes the value by that alone.", "The cut leaves half of one plane on each side, and a face that ends in a whole plane can have very different values.", "The cut breaks 12.9 Fe–Al (2.49 Å), 12.9 Fe–Ga (2.47 Å) and 12.9 Ga–Al (2.99 Å) bonds per nm², for the two new faces together.", "The slab is bare and stoichiometric. A learned potential (PET-OMat) chose its cut and starting positions, from which r²SCAN relaxed it. A reconstruction may have been missed, and no other thickness was tried.", "The remaining notes are on the crystal's structure and ground state.", "r²SCAN puts the magnetic metals Cr, Fe and Co too low in energy beside many of their compounds, so one that has been made can seem unstable, most of all where that element is among its competing phases.", "r²SCAN can give a metal moments that are too large, or that the real one lacks, and can choose the wrong order."], "values": {"surface_energy_J_per_m2": 1.8, "work_function_eV": 3.92, "tensile_surface_stress_averaged_over_directions_N_per_m": -0.7, "outer_atoms_move_out_from_slab_middle_A": {"Fe": -0.21}, "moment_within_spheres_of_topmost_atoms_μB": {"Fe": 2.72}, "their_moment_within_spheres_in_the_crystal_μB": {"Fe": 1.92}}, "structure": {"cell": {"a": 2.6, "b": 4.206, "c": 4.24}, "sites": [["Fe", "1a", 0, 0, 0], ["Ga", "1f", 0.5, 0.5, 0], ["Al", "1d", 0.5, 0, 0.5]], "relaxed_in": "r²SCAN", "starting_structure": "a calculated one from the Alexandria database", "slab": {"atoms": 36, "thickness_A": 17.9, "surface_cell": {"a": 2.6, "b": 11.94, "gamma": 90.0}}}, "ground_state": {"method": "r²SCAN", "program": "dft", "energy_above_hull_meV_per_atom": 12, "magnetic_order": "antiferromagnetic"}, "notes_on_the_results": {"notes": ["Another cut of this face gives 1.87 J/m², as the mean of its two sides."]}, "run_times": {"this_property": ["The learned potential PET-OMat, first guess at the structure, which DFT may not use (6 atoms): 10 s on 4 vCPUs (Intel Xeon).", "The learned potential PET-OMat, screening and relaxations of candidate slabs, 3 runs (at most 96 atoms): from 44 s (1 face) to 3.3 min (13 faces) on 16 vCPUs, summing to 5.0 min.", "r²SCAN relaxation in a fixed cell, 6 runs (spin-polarised, cell with vacuum): from 34 s (24 atoms, 70 k-points, 4 steps) to 2.4 min (48 atoms, 42 k-points, 5 steps) on 16 vCPUs (AMD EPYC), summing to 7.8 min.", "r²SCAN single point, 8 runs (spin-polarised): from 18 s (6 atoms, 2,310 k-points) to 2.6 min (48 atoms, 84 k-points, cell with vacuum) on 16 vCPUs (AMD EPYC), summing to 8.8 min.", "r²SCAN single point, 3 runs (spin-polarised): from 29 s (6 atoms, 2,352 k-points) to 83 s (12 atoms, 1,344 k-points) on 4 vCPUs, summing to 2.6 min.", "Together these used 6.0 vCPU-hours.", "These runs were for 6 cuts of its faces together."]}}